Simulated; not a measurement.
{"formula": "Na2[B(OH)4]Cl", "space_group": "P4/nmm", "property": "relaxed structure and formation energy", "method": {"name": "r²SCAN", "program": "dft", "known_error": "On oxides and halides in our tests, it missed measured formation enthalpies by 0.07 eV per atom and volumes by 1% on average. Its competing phases and elements may have used any of our builds. Put on one zero, their energies agreed within 0.13 meV per atom in nine of ten, but about one magnetic run in fifty ended in another state."}, "notes": ["A learned potential took the relaxation's first steps, and DFT finished it. No distortion of lower symmetry was looked for, except any that an order of spins or orbitals brings, so the crystal may be unstable against one.", "The hull is built from a list of measured and predicted phases of these elements, in the same method. Most of those were relaxed by a learned potential and then loosely by DFT, which in a few left the potential's cell as it was.", "The formation energy leaves out zero-point energy, which matters with so much hydrogen.", "Our list of phases has no other structure of this formula, so none was compared.", "The gap in r²SCAN is typically 20 to 30% too narrow, by our tests."], "structure": {"origin_choice": 2, "cell": {"a": 7.222, "c": 4.799}, "sites": [["Na", "4d", 0, 0, 0], ["H", "8i", 0.25, 0.0195, 0.4348], ["B", "2b", 0.75, 0.25, 0.5], ["O", "8i", 0.25, 0.5871, 0.3125], ["Cl", "2c", 0.25, 0.25, 0.7627]], "relaxed_in": "r²SCAN", "before_relaxation": {"source": "a measured one from the Crystallography Open Database", "space_group": "P4/nmm", "origin_choice": 2, "cell": {"a": 7.26, "c": 4.847}, "sites": [["Na", "4d", 0, 0, 0], ["H", "8i", 0.25, 0.006, 0.428], ["B", "2b", 0.75, 0.25, 0.5], ["O", "8i", 0.25, 0.5881, 0.3143], ["Cl", "2c", 0.25, 0.25, 0.7669]]}}, "values": {"formation_energy_eV_per_atom": -1.706, "energy_above_hull_meV_per_atom": 0, "cohesive_energy_eV_per_atom": 4.23, "band_gap_eV": 5.53, "gap_is_direct": true, "least_direct_gap_eV": 5.53, "density_g_per_cm3": 2.13, "volume_Å3_per_atom": 10.43, "magnetic_order": "none", "dimensions_of_bonding": 3, "is_polar": false, "nearest_neighbours_Å": {"H–O": 0.97, "B–O": 1.48, "H–Cl": 2.29, "Na–O": 2.43}, "neighbours": {"Na": "4 O at 2.43 Å and 2 Cl at 2.80 Å [NaO₄Cl₂ octahedron, angles 86 to 94°]", "H": "1 O at 0.97 Å, facing 1 Cl at 2.29 Å (O–H···Cl 174°)", "B": "4 O at 1.48 Å", "O": "1 H at 0.97 Å, 1 B at 1.48 Å and 2 Na at 2.43 Å", "Cl": "4 H at 2.29 Å (bonded to other atoms) and 4 Na at 2.80 Å"}, "shortest_distances_of_other_pairs_Å": {"Na–Na": 3.61}, "lowest_mixture_of_other_formulas": [{"formula": "NaB(OH)4", "space_group": "P2_1/c", "share_of_atoms": 0.833, "formation_energy_eV_per_atom": -1.625, "structure_is_from": "the Materials Project"}, {"formula": "NaCl", "space_group": "Fm-3m", "share_of_atoms": 0.167, "formation_energy_eV_per_atom": -2.098, "structure_is_from": "the Materials Project"}], "energy_above_that_mixture_meV_per_atom": -2}, "measured": ["Measured at an unlisted temperature: a = 7.260 Å and c = 4.847 Å (Effenberger, Acta Crystallographica B, 1982; COD 9011227). The relaxed volume is 2.0% smaller. In the measured cell, the relaxed fractional coordinates put every atom but H within 0.02 Å of its measured place, and every H within 0.11 Å. A measured place of H is often rough, above all where it was found with X-rays, which hardly see H and put it too near the atom that it is bonded to.", "Measured: density 2.08 g/cm³ (teepleite, from X-ray cell).", "Measured: density 2.07 g/cm³ (teepleite).", "Measured: density 2.08 g/cm³ (teepleite).", "Measured: volume 10.64 Å³/atom (diffraction)."], "notes_on_the_results": {"notes": ["Through its 4 O and 2 Cl, Na shares edges with 4 Na, and corners with 2 Na (Na–Cl–Na 132°) and 4 B. Through its 4 O, B shares corners with 8 Na.", "The formation energy is relative to bcc Na, H₂ molecules, α-rhombohedral B, O₂ molecules and Cl₂ molecules.", "The relaxed crystal is itself among the listed phases, one from the Materials Project, and the Materials Project or the COD lists a sample in its space group.", "No moments survive from a start with parallel spins.", "The band gap is direct, at Γ."]}, "run_times": {"relaxation_and_ground_state": ["r²SCAN single point, 2 runs (24 atoms): 11 s (48 k-points, spin-polarised) and 12 s (144 k-points) on 4 vCPUs (AMD EPYC).", "r²SCAN relaxation (24 atoms, 48 k-points, 7 steps): 17 s on 4 vCPUs (AMD EPYC).", "r²SCAN single point with band energies (24 atoms, 48 k-points, bands at 33 k-points): 6 s on 16 vCPUs (AMD EPYC).", "r²SCAN single point with band energies (24 atoms, 48 k-points, bands at 3 k-points): 8 s on 4 vCPUs (AMD EPYC).", "Together these used 4.8 vCPU-minutes."]}}